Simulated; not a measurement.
{"formula": "Rh5PtGa6", "space_group": "Immm", "property": "relaxed structure and formation energy", "method": {"name": "r²SCAN", "program": "dft", "known_error": "On alloys and other crystals with few anions or none in our tests, it missed measured formation enthalpies by 0.05 eV per atom and volumes by 1.5% on average. Its competing phases and elements may have used any of our builds. Put on one zero, their energies agreed within 0.13 meV per atom in nine of ten, but about one magnetic run in fifty ended in another state."}, "notes": ["A learned potential took the relaxation's first steps, and DFT finished it. No distortion of lower symmetry was looked for, except any that an order of spins or orbitals brings, so the crystal may be unstable against one.", "The values with spin–orbit coupling rest on a further run, with no atom moved. All the others leave it out.", "The hull is built from a list of measured and predicted phases of these elements, in the same method. Most of those were relaxed by a learned potential and then loosely by DFT, which in a few left the potential's cell as it was.", "In our tests the cohesive energies of 22 transition metals missed by 0.4 eV per atom on average, and a compound carries its elements' errors in proportion.", "The states at the Fermi level are averaged over about 0.1 eV.", "A label such as Rh1 counts that element's sites, in the structure's order.", "The formation energy is relative to fcc Rh, fcc Pt and α-Ga.", "Our list of phases has no other structure of this formula, so none was compared."], "values": {"formation_energy_eV_per_atom": -0.686, "energy_above_hull_meV_per_atom": 39, "cohesive_energy_eV_per_atom": 4.85, "band_gap_eV": 0.0, "states_at_fermi_level_per_eV_per_atom": 0.29, "unenhanced_sommerfeld_coefficient_mJ_per_K2_per_mol_of_atoms": 0.67, "density_g_per_cm3": 11.35, "volume_Å3_per_atom": 13.76, "magnetic_order": "none", "formation_energy_with_spin_orbit_eV_per_atom": -0.677, "band_gap_with_spin_orbit_eV": 0.0, "states_at_fermi_level_with_spin_orbit_per_eV_per_atom": 0.29, "dimensions_of_bonding": 3, "is_polar": false, "nearest_neighbours_Å": {"Rh–Ga": 2.59, "Pt–Ga": 2.66}, "neighbours": {"Rh1": "8 Ga (4 at 2.59 and 4 at 2.62 Å) and 4 Rh at 2.93 Å", "Rh2": "8 Ga (4 at 2.62 and 4 at 2.64 Å), 2 Pt at 2.88 Å and 2 Rh at 2.94 Å", "Rh3": "8 Ga at 2.60 Å and 4 Rh (2 at 2.93 and 2 at 2.94 Å)", "Pt": "8 Ga at 2.66 Å and 4 Rh at 2.88 Å", "Ga1": "6 Rh (2 at 2.59, 2 at 2.60 and 2 at 2.62 Å), 2 Pt at 2.66 Å and 4 Ga at 2.94 Å", "Ga2": "7 Rh (3 at 2.60, 2 at 2.62 and 2 at 2.64 Å), 1 Pt at 2.66 Å and 4 Ga (2 at 2.88 and 2 at 2.94 Å)"}, "lowest_mixture_of_other_formulas": [{"formula": "RhGa", "space_group": "Pm-3m", "share_of_atoms": 0.833, "formation_energy_eV_per_atom": -0.727, "structure_is_from": "the Materials Project"}, {"formula": "PtGa", "space_group": "P6_3/mmc", "share_of_atoms": 0.167, "formation_energy_eV_per_atom": -0.708, "structure_is_from": "Alexandria"}], "energy_above_that_mixture_meV_per_atom": 39}, "structure": {"cell": {"a": 4.128, "b": 6.466, "c": 12.37}, "sites": [["Rh", "2a", 0, 0, 0], ["Rh", "4i", 0, 0, 0.3372], ["Rh", "4j", 0.5, 0, 0.1683], ["Pt", "2d", 0.5, 0, 0.5], ["Ga", "4h", 0, 0.2586, 0.5], ["Ga", "8l", 0, 0.2456, 0.1688]], "relaxed_in": "r²SCAN", "before_relaxation": {"source": "a calculated one from the Alexandria database", "space_group": "Immm", "cell": {"a": 4.183, "b": 6.484, "c": 12.598}, "sites": [["Rh", "2a", 0, 0, 0], ["Rh", "4i", 0, 0, 0.3371], ["Rh", "4j", 0.5, 0, 0.1678], ["Pt", "2d", 0.5, 0, 0.5], ["Ga", "4h", 0, 0.2579, 0.5], ["Ga", "8l", 0, 0.246, 0.169]]}}, "notes_on_the_results": {"notes": ["No lower state came from starting with parallel spins."]}, "run_times": {"relaxation_and_ground_state": ["The learned potential PET-MAD, first guess at the structure, which DFT may not use (12 atoms): 11 s on 4 vCPUs (AMD EPYC).", "r²SCAN single point, 5 runs (12 atoms): from 9 s (192 k-points, light settings) to 21 s (540 k-points) on 4 vCPUs (AMD EPYC), summing to 81 s.", "r²SCAN relaxation (12 atoms, 243 k-points, 6 steps): 15 s on 16 vCPUs (AMD EPYC).", "r²SCAN single point with band energies (12 atoms, 300 k-points, bands at 210 k-points): 12 s on 16 vCPUs (AMD EPYC).", "r²SCAN single point with density of states (12 atoms, 135 k-points, 1,080-point k-mesh for the density of states): 10 s on 16 vCPUs (AMD EPYC).", "r²SCAN+SOC single point with density of states (12 atoms, 135 k-points, 1,080-point k-mesh for the density of states): 30 s on 16 vCPUs (AMD EPYC).", "Together these used 24 vCPU-minutes."]}}